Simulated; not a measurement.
{"formula": "FeAl3", "space_group": "Cmcm", "property": "altermagnetism and spin splitting", "method": {"name": "r²SCAN", "program": "dft", "known_error": "Its classing of a given order agreed with a second analysis for all 137 antiferromagnets in our tests, so it is as sure as the calculated order and structure."}, "notes": ["The remaining notes are on the crystal's structure and ground state.", "r²SCAN puts the magnetic metals Cr, Fe and Co too low in energy beside many of their compounds, so one that has been made can seem unstable, most of all where that element is among its competing phases.", "r²SCAN can give a metal moments that are too large, or that the real one lacks, and can choose the wrong order."], "caution": "The crystal's structure or ground state is in some doubt; see the notes after the results.", "structure": {"cell": {"a": 3.007, "b": 9.192, "c": 8.14}, "sites": [["Fe", "4c", 0, 0.2432, 0.25], ["Al", "4c", 0, 0.9581, 0.25], ["Al", "8f", 0, 0.3592, 0.543]], "relaxed_in": "r²SCAN", "starting_structure": "a calculated one from the Alexandria database"}, "values": {"is_altermagnet": false, "largest_spin_moment_within_a_sphere_μB": 1.34}, "ground_state": {"method": "r²SCAN", "program": "dft", "energy_above_hull_meV_per_atom": 58, "magnetic_order": "antiferromagnetic"}, "notes_on_the_results": {"notes": ["In the calculated order, spins are opposed in all of the Fe–Fe pairs at 3.01 Å and in half at 4.34 Å. The real crystal's pattern can be another.", "It isn't an altermagnet, since a translation takes one spin's atoms to the other's, which makes the two spins' bands the same at every k-point. None of the orders that were searched is one.", "The remaining notes are on the crystal's structure and ground state.", "Another structure of this formula, one built by analogy with a form of FeGa₃, in space group P4_2/mnm, lies 39 meV per atom below the crystal."]}}